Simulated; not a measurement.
{"what": "The passage of one Ca atom through graphene with a single C vacancy whose 3 rim atoms are replaced by N.", "series": ["Metals through graphene with a single C vacancy whose 3 rim atoms are replaced by N (the metal changes)", "Ca through openings in graphene (the opening changes)"], "method": "Plane-wave PAW DFT in our DFT code, with a smooth cutoff about 510 eV, Gaussian smearing of 0.05 eV, a dipole correction and a search for lower electronic states at each minimum and top. Structures, and every value that names no other method, are from r²SCAN+rVV10 on a shifted 2×2 k-mesh, at its own lattice constant. The values of HSE06+rVV10, rev-vdW-DF2, RPBE are single points at those structures, and not their own minima or saddles. HSE06's rVV10 has our DFT code's own fitted damping. RPBE has no dispersion. Each value under energies includes the change that r²SCAN+rVV10 gave on a shifted 4×4 k-mesh. The periodic cell is neutral, with one guest, and the sheet free-standing, with no substrate, metal film or field. Energies are static, with no zero-point or thermal terms, and with collinear spin and no spin–orbit coupling.", "search": "The learned potential PET-MAD-S 1.6 proposed the structures: it dropped the atom on up to ten spots of each face (or of one, where they're alike) and put it at 16 random places in the sheet, all within 2.3 Å of the defect's middle, and relaxed 15 ways through, of which 2 had their minima relaxed in DFT. The minima and tops given here were then relaxed in r²SCAN+rVV10, with every atom free and the cell fixed, the tops by a climbing elastic band. The atom was also dropped into the widest channel in r²SCAN+rVV10 itself. The path is the lowest over all those hops, which may be joined through copies by symmetry. Hops that looked far lower than the highest weren't climbed. No path was tried on which the atom stays behind in place of one of the sheet's, so a lower route may exist.", "lab_check": "The barriers are unchecked, as we found no measured one for a metal's passage through a known opening. Against related measurements, mostly on supported sheets or bulk crystals, r²SCAN+rVV10 missed two of our marks. Taking a top under the free atom's energy plus 0.3 eV as passable, it gave 4 of 5 reported outcomes (3 of them inferred with DFT's help), but not the only one that was blocked, Au at bilayer silica. For K on graphene it gave a binding 46% (0.46 eV) stronger, and a height just over 7% lower, than those on graphite, against marks of 25% and 7%. It met our marks on 6 bond lengths in graphene's holes (1.2% off on average; 4 are EXAFS fits of N-doped carbon powders) and on adatoms' sites and magnetism (5 of 6 right, but not Co's site).", "known_errors": "The search can miss a lower path or minimum. A second one, with other random starts and twice the effort, moved 5 of 58 random cases' barriers by over 0.1 eV: one down by 0.4 eV (53%), and four up by 8 to 14%. Another learned potential led DFT to a barrier over 0.1 eV lower in 2 of 27 (by 4 to 5%), and to such a deeper minimum in 1 of 28 (by 7% of its binding). Cells about twice as large moved 10 barriers by 0.05 eV on average (1.5% of their mean, but 45% of the smallest), and their binding energies by up to 7%, though the cases that depend most on the k-mesh weren't among them. In 4 cases VASP, on the same structures, differed by up to 0.02 eV in the barrier (at most 8%) and up to 0.13 eV in the binding energy (29% of that one).", "definitions": "A minimum counts if the guest has pulled none of the sheet's atoms from its place and lies within 3.1 Å of the defect's axis, or else only where no other was found. A landing is the lowest such one that an atom dropped from that side relaxed into, which can lie within the sheet, or at which the proposed paths stopped at over 0.5 Å from the middle on that side, if the way from there has the same top. A barrier is the path's top over that landing, so it leaves out the energy to get away again afterwards. The binding energy is the free atom's and the empty sheet's, less that of the deepest minimum that counts, which needn't lie on the path. A height is over the sheet's middle plane, as that lies about the atom. The solid metal is fcc Ca.", "empty_sheet": {"cell": "N3C68", "unstrained_lattice_constant_A": 2.455, "faces_are_alike": true, "widest_straight_channel_radius_to_the_nuclei_A": 1.5, "buckling_A": 0.37, "cell_moment_muB": {"r²SCAN+rVV10": 1.0, "HSE06+rVV10": 1.0, "rev-vdW-DF2": 0.68, "RPBE": 0.87}, "work_function_of_the_upper_face_eV": 4.62, "about": "This is the lowest form that was found from starts near the plain cut. One whose atoms have hopped to other sites could be lower.", "largest_move_as_the_opening_relaxed_A": 0.21}, "free_atom_moment_muB": {"r²SCAN+rVV10": 0.0, "HSE06+rVV10": 0.0, "rev-vdW-DF2": 0.0, "RPBE": 0.0}, "energies": {"barrier_from_above_eV": {"r²SCAN+rVV10": 5.34, "HSE06+rVV10": 5.71, "rev-vdW-DF2": 5.26, "RPBE": 4.76}, "binding_energy_eV": {"r²SCAN+rVV10": 5.23, "HSE06+rVV10": 4.92, "rev-vdW-DF2": 4.83, "RPBE": 4.14}, "top_over_the_free_atom_eV": {"r²SCAN+rVV10": 0.11, "HSE06+rVV10": 0.79, "rev-vdW-DF2": 0.43, "RPBE": 0.62}, "deepest_minimum_over_the_solid_metal_eV": {"r²SCAN+rVV10": -3.0}, "top_over_the_solid_metal_eV": {"r²SCAN+rVV10": 2.35}, "deepest_minimum_over_an_adatom_on_the_perfect_sheet_eV": {"r²SCAN+rVV10": -4.04, "HSE06+rVV10": -4.01, "rev-vdW-DF2": -3.92, "RPBE": -3.79}, "top_over_an_adatom_on_the_perfect_sheet_eV": {"r²SCAN+rVV10": 1.3, "HSE06+rVV10": 1.69, "rev-vdW-DF2": 1.34, "RPBE": 0.97}}, "agreement": {"barrier_from_above": "The 4 functionals span 0.95 eV (18% of r²SCAN+rVV10's value), and agree on the sign.", "binding_energy": "The 4 functionals span 1.09 eV (21% of r²SCAN+rVV10's value), and agree on the sign.", "top_over_the_free_atom": "The 4 functionals span 0.68 eV (618% of r²SCAN+rVV10's value), and agree on the sign."}, "rates": {"about": "log₁₀ of the passages a second of an atom at the upper landing, by Arrhenius's law with an assumed, and not calculated, attempt frequency of 10¹³ per second. It leaves out getting away on the far side, and the atom's leaving by easier ways.", "at_100_C": {"r²SCAN+rVV10": -59.1, "HSE06+rVV10": -64.1, "rev-vdW-DF2": -58.0, "RPBE": -51.3, "spread_in_decades": 12.8}, "at_400_C": {"r²SCAN+rVV10": -27.0, "HSE06+rVV10": -29.7, "rev-vdW-DF2": -26.4, "RPBE": -22.6, "spread_in_decades": 7.1}}, "landing_from_above": {"height_A": 1.66, "nearest_neighbours_A": {"N": [2.17, 2.17, 2.18]}, "guest_hirshfeld_moment_muB": 0.0, "guest_bader_charge_e": 1.51, "largest_move_of_a_sheet_atom_A": 0.47, "cell_moment_muB": {"r²SCAN+rVV10": 0.0, "HSE06+rVV10": 0.0, "rev-vdW-DF2": 0.0, "RPBE": 0.0}, "work_function_of_the_upper_face_eV": 2.43}, "top_of_the_path": {"height_A": 0.61, "nearest_neighbours_A": {"C": [2.22, 2.47, 2.53, 2.62], "N": [2.23, 2.35]}, "guest_hirshfeld_moment_muB": 0.07, "guest_bader_charge_e": 1.52, "sheet_bonds_opened": ["C–C from 1.42 to 2.85 Å", "C–N from 1.34 to 3.94 Å"], "largest_move_of_a_sheet_atom_A": 2.49, "cell_moment_muB": {"r²SCAN+rVV10": 1.0, "HSE06+rVV10": 1.0, "rev-vdW-DF2": 1.0, "RPBE": 1.0}, "work_function_of_the_upper_face_eV": 4.32, "energy_of_bending_the_sheet_alone_eV": 7.04}, "path": {"about": "From above to below, in r²SCAN+rVV10, without the finer mesh. Energies count from the landing from above, and the images' include the smearing's entropy.", "steps": [{"minimum_eV": 0.0, "height_A": 1.66, "nearest_neighbours_A": {"N": [2.17, 2.17, 2.18]}}, {"hop": "climbed", "top_eV": 4.92, "images_height_A": [1.66, 1.55, 1.46, 1.49, 1.46], "images_eV": [0.0, 0.2, 3.59, 4.92, 4.78], "images_cell_moment_muB": [0.0, 0.0, 1.0, 1.0, 1.0]}, {"minimum_eV": 4.78, "height_A": 1.46, "nearest_neighbours_A": {"N": [2.27, 2.43], "C": [2.29, 2.64, 2.67]}}, {"hop": "climbed", "top_eV": 5.25, "images_height_A": [1.46, 1.31, 0.61, -0.46, -0.97, -1.19, -1.3], "images_eV": [4.78, 4.88, 5.25, 4.94, 4.77, 4.86, 3.51], "images_cell_moment_muB": [1.0, 1.0, 1.0, 1.0, 1.0, 1.0, 1.0], "its_dips_relaxed": [{"minimum_eV": 4.77, "height_A": -1.03, "nearest_neighbours_A": {"N": [2.27, 2.35, 2.46], "C": [2.33, 2.52]}}]}, {"minimum_eV": 3.51, "height_A": -1.3, "nearest_neighbours_A": {"N": [2.24, 2.24, 2.35], "C": [2.4, 2.72]}}, {"hop": "climbed", "top_eV": 3.62, "images_height_A": [-1.3, -1.46, -1.61, -1.65, -1.66], "images_eV": [3.51, 3.62, 1.68, 0.13, 0.0], "images_cell_moment_muB": [1.0, 1.0, 0.0, 0.0, 0.0]}, {"minimum_eV": 0.0, "height_A": -1.66, "nearest_neighbours_A": {"N": [2.17, 2.17, 2.18]}}], "crosses_this_far_from_the_axis_A": 1.0, "higher_paths_tops_eV": [5.57]}, "structures": {"about": "Cartesian positions in Å, from r²SCAN+rVV10, of the guest and of 24 of the sheet's atoms about its way.", "cell": [[14.728, 0.0, 0.0], [-7.364, 12.755, 0.0], [0.0, 0.0, 14.0]], "empty": ["N 1.30 -0.75 -0.04", "C -1.17 2.14 -0.05", "N -0.01 1.50 -0.17", "C -2.45 4.26 0.02", "C -1.22 3.56 -0.01", "C 1.27 -2.08 0.02", "C 2.47 -2.84 0.02", "C 2.44 -0.06 -0.05", "C 3.70 -0.72 -0.03", "C 1.16 2.13 -0.10", "C 2.41 1.39 -0.09", "C 0.00 4.27 -0.02", "C 1.22 3.56 -0.03", "C 3.64 2.10 -0.06", "C 2.45 4.25 -0.02", "C -3.69 -0.72 0.01", "C -3.69 -2.13 0.02", "C -2.47 -2.83 0.03", "C -2.44 -0.05 0.07", "N -1.30 -0.74 0.20", "C -3.65 2.10 0.01", "C -2.41 1.39 0.01", "C -1.26 -2.08 0.10", "C 0.00 -2.78 0.07"], "landing_from_above": ["Ca 0.01 0.01 1.85", "N 1.34 -0.77 0.31", "C -1.19 2.16 0.15", "N 0.00 1.55 0.30", "C -2.46 4.26 -0.05", "C -1.23 3.56 -0.02", "C 1.27 -2.11 0.16", "C 2.47 -2.85 0.01", "C 2.47 -0.04 0.16", "C 3.70 -0.72 0.01", "C 1.19 2.16 0.14", "C 2.42 1.40 0.16", "C 0.00 4.27 -0.06", "C 1.23 3.56 -0.02", "C 3.66 2.11 0.06", "C 2.46 4.26 -0.06", "C -3.70 -0.72 0.04", "C -3.70 -2.13 0.00", "C -2.47 -2.85 0.03", "C -2.47 -0.04 0.18", "N -1.33 -0.77 0.33", "C -3.66 2.11 0.08", "C -2.42 1.40 0.18", "C -1.27 -2.11 0.18", "C 0.00 -2.80 0.18"], "top_of_the_path": ["Ca -0.32 0.97 0.02", "N 1.31 -0.70 0.29", "C -1.65 1.84 -1.88", "N -0.70 2.16 -2.48", "C -2.41 4.21 -0.01", "C -1.19 3.63 0.29", "C 1.26 -2.05 0.06", "C 2.47 -2.81 0.09", "C 2.48 -0.03 0.44", "C 3.71 -0.71 0.30", "C 1.33 2.16 0.90", "C 2.50 1.43 0.63", "C 0.05 4.24 0.47", "C 1.31 3.54 0.66", "C 3.73 2.13 0.45", "C 2.51 4.26 0.48", "C -3.75 -0.77 -0.38", "C -3.71 -2.17 -0.21", "C -2.47 -2.86 -0.23", "C -2.55 -0.15 -0.77", "N -1.38 -0.82 -0.80", "C -3.71 2.09 -0.53", "C -2.61 1.29 -1.02", "C -1.27 -2.12 -0.41", "C 0.01 -2.75 -0.16"]}, "run_times": ["relaxation with r²SCAN+rVV10 in our DFT code (2 atoms): 4 s on 8 vCPUs (AMD EPYC).", "starting structures, relaxed by the learned potential PET-MAD-S 1.6 (71 atoms): 63 s on 4 vCPUs (AMD EPYC).", "r²SCAN+rVV10 relaxations in our DFT code, with searches for lower electronic states, 12 runs (71 to 72 atoms): 102 to 322 s each on 16 vCPUs (AMD EPYC, Intel Xeon).", "a search for resting places and paths, by the learned potential PET-MAD-S 1.6 (72 atoms): 682 s on 8 vCPUs (Intel Xeon).", "r²SCAN+rVV10 climbing elastic band in our DFT code, with a search for lower electronic states at its top, 4 runs (72 atoms): 252 to 975 s each on 16 vCPUs (AMD EPYC, Intel Xeon).", "single points in our DFT code, with searches for lower electronic states, by r²SCAN+rVV10, rev-vdW-DF2, RPBE, 4 runs (1 to 72 atoms): 54 to 434 s each on 16 vCPUs (AMD EPYC).", "HSE06+rVV10 single point in our DFT code, started from r²SCAN+rVV10's, with searches for lower electronic states, 4 runs (1 to 72 atoms): 21 to 43 s each on one H200.", "single points in our DFT code, with searches for lower electronic states, by r²SCAN+rVV10 (71 atoms): 135 s on 16 vCPUs (AMD EPYC).", "r²SCAN+rVV10 relaxation of the solid metal in our DFT code (1 atoms): 44 s on 8 vCPUs (AMD EPYC)."]}